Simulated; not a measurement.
{"formula": "Cu2P7", "space_group": "C2/m", "property": "Bader charges", "method": {"name": "r²SCAN, with Bader's analysis of the density", "program": "our DFT code", "known_error": "In our tests on over 100 crystals, our DFT code's and VASP's mean charges of an element differed by 0.01 e in the median, and by about 0.3 e at most, in perchlorates, where our DFT code's match a calculation with all the electrons."}, "notes": ["Sites are numbered by element in the order of the structure's list, and are given only where an element's atoms differ by 0.05 e or more.", "A Bader charge is not an oxidation state: in a salt it's usually smaller, and in an alloy it also counts how the atoms share the space.", "Our own script averages the atoms' charges, and gives any maximum of the density on a bond between two like atoms of a non-metal or metalloid to those atoms."], "values": {"mean_charges_e": {"Cu": 0.31, "P": -0.09}, "charges_of_unlike_sites_e": {"P1": -0.15, "P2": -0.19, "P3": -0.17, "P4": -0.15, "P5": -0.07, "P6": -0.08, "P7": 0.02, "P8": -0.07, "P9": -0.09}, "mean_basin_volumes_Å3": {"Cu": 14.4, "P": 18.7}}, "structure": {"cell": {"a": 12.646, "b": 7.243, "c": 14.646, "beta": 107.51}, "sites": [["Cu", "4i", 0.0337, 0, 0.3557], ["Cu", "4i", 0.1562, 0, 0.9669], ["Cu", "4i", 0.2813, 0, 0.5732], ["Cu", "4i", 0.3809, 0, 0.2061], ["P", "4i", 0.1042, 0, 0.796], ["P", "4i", 0.2233, 0, 0.4074], ["P", "4i", 0.3462, 0, 0.0442], ["P", "4i", 0.472, 0, 0.6445], ["P", "8j", 0.0192, 0.2538, 0.5781], ["P", "8j", 0.0924, 0.2646, 0.0181], ["P", "8j", 0.1195, 0.3425, 0.1692], ["P", "8j", 0.2017, 0.2422, 0.6225], ["P", "8j", 0.2053, 0.2346, 0.7758]], "relaxed_in": "r²SCAN", "starting_structure": "a calculated one from the Materials Project"}, "ground_state": {"method": "r²SCAN", "program": "our DFT code", "energy_above_hull_meV_per_atom": 0, "magnetic_order": "none"}, "notes_on_the_results": {"notes": ["The remaining notes are on the crystal's structure and ground state.", "At its size, the gap in r²SCAN is typically 20 to 40% too narrow, by our tests, and can be under half the real one."]}, "run_times": {"this_property": ["Our DFT code, r²SCAN single point with Bader charges (36 atoms, 64 k-points): 29 s on 16 vCPUs (AMD EPYC)."]}}